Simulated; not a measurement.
{"formula": "SrB2O4", "space_group": "Pbcn", "property": "spin–orbit splittings at the band edges", "method": {"name": "r²SCAN with spin–orbit coupling", "program": "dft", "known_error": "In our tests on 11 semiconductors with no atom heavier than tellurium, r²SCAN's split-off energies were typically 5% under the measured ones (in Carrier and Wei, arXiv:cond-mat/0403409), while its gaps are usually too narrow, and its spin splittings have had only one test against measurement (Sakano et al., arXiv:1205.3005)."}, "notes": ["The bands, and so the gap, were made self-consistent with spin–orbit coupling, with no atom moved.", "The crystal has an inversion, which with time reversal keeps every level twofold, so no band's spins are split.", "Coordinates of k are in the reciprocal axes of the conventional cell.", "The remaining notes are on the crystal's structure and ground state.", "A real form can lie above another if it is made at high pressure or temperature. DFT can also misrank two forms, as r²SCAN puts rutile above anatase, and hcp Co above bcc.", "The gap in r²SCAN is typically 20 to 30% too narrow, by our tests."], "values": {"r²SCAN_gap_without_the_coupling_eV": 5.64, "r²SCAN_gap_with_the_coupling_eV": 5.64, "valence_top_at": "near k = (0, 0.49, 0)", "conduction_bottom_at": "Γ", "valence_spin_splitting_meV": 0, "valence_spin_splitting_coefficient_α_eV_Å": 0, "conduction_spin_splitting_meV": 0, "conduction_spin_splitting_coefficient_α_eV_Å": 0}, "structure": {"cell": {"a": 12.033, "b": 4.343, "c": 6.583}, "sites": [["Sr", "4c", 0, 0.2383, 0.25], ["B", "8d", 0.1943, 0.3307, 0.6261], ["O", "8d", 0.0909, 0.2364, 0.5944], ["O", "8d", 0.2112, 0.3502, 0.147]], "relaxed_in": "r²SCAN", "starting_structure": "a measured one from the Crystallography Open Database"}, "ground_state": {"method": "r²SCAN", "program": "dft", "energy_above_hull_meV_per_atom": 7, "magnetic_order": "none"}, "notes_on_the_results": {"notes": ["Without the coupling, neither edge is a threefold level that lies clear of the other bands, so no split-off energy is given.", "The remaining notes are on the crystal's structure and ground state.", "The crystal lies 7 meV per atom above another structure of this formula, one built by analogy with a form of SrB₂S₄, in space group P2_1/c."]}, "run_times": {"this_property": ["r²SCAN+SOC single point with band energies (28 atoms, 24 k-points, with a search for the band edges): 7.0 min on 16 vCPUs (AMD EPYC)."]}}